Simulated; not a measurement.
{"formula": "KCoTiO4", "space_group": "I-4", "property": "effective masses", "method": {"name": "r²SCAN+U without spin–orbit coupling or phonons, as the bare bands' conductivity masses, averaged over each edge's carriers at 300 K", "program": "The DFT code and BoltzTraP2 26.3.1"}, "notes": ["A carrier's mass is the harmonic mean over directions.", "The distance to the next band is the least at one k-point, among the states within 0.1 eV of the edge.", "The moments are held in their order, which a real crystal may have lost at 300 K. Another order, even of nearly the same energy, can halve or double a heavy mass.", "Values are capped at 50 mₑ. A heavier mass is only rough, and the interpolation's noise can make it far too light.", "These masses can depend strongly on the U, and with the same U two codes differed by a quarter in one of our tests. Real carriers in such a crystal may hop as small polarons, which are left out.", "The remaining notes are on the crystal's structure and ground state.", "In our tests on oxides, the gap in r²SCAN with a U missed measured ones by 0.5 eV on average, and was about as often too wide as too narrow.", "r²SCAN+U can choose the wrong magnetic order, or give one to a crystal that really has none."], "caution": "Some of these results are doubtful; see the notes after them.", "structure": {"cell": {"a": 5.665, "c": 7.496}, "sites": [["K", "2a", 0, 0, 0], ["Co", "2c", 0, 0.5, 0.25], ["Ti", "2b", 0, 0, 0.5], ["O", "8g", 0.1189, 0.2365, 0.3627]], "relaxed_in": "r²SCAN+U (U = 2.3 eV on Co and 1.4 eV on Ti)", "starting_structure": "a calculated one from the Alexandria database"}, "values": {"electron_mass_mₑ": "over 50", "electron_masses_by_direction_mₑ": {"in the ab plane": 40, "along c": "over 50"}, "electron_density_of_states_mass_mₑ": 18, "effective_density_of_conduction_states_at_300_K_per_cm3": 1.9e+21, "distance_to_the_next_conduction_band_of_its_spin_eV": 0.54, "hole_mass_mₑ": 2.6, "hole_masses_by_direction_mₑ": {"in the ab plane": 1.8, "along c": "over 50"}, "hole_density_of_states_mass_mₑ": 3.8, "effective_density_of_valence_states_at_300_K_per_cm3": 1.8e+20, "distance_to_the_next_valence_band_of_its_spin_eV": 0.37}, "ground_state": {"method": "r²SCAN+U", "program": "dft", "energy_above_hull_meV_per_atom": 125, "magnetic_order": "antiferromagnetic"}, "notes_on_the_results": {"notes": ["Electrons: 40.4 mₑ in the ab plane and 100 along c, with a harmonic mean of 50. Their density-of-states mass, with all bands and valleys, is 17.7 mₑ. At the edge's own wavevector, the next band of its spin lies 0.54 eV higher. Among the states within 0.1 eV of the edge, that vertical distance is no smaller.", "Holes: 1.76 mₑ in the ab plane and 110 along c, with a harmonic mean of 2.62. Their density-of-states mass, with all bands and valleys, is 3.76 mₑ. At the edge's own wavevector, the next band of its spin lies 0.43 eV lower. Among the states within 0.1 eV of the edge, that vertical distance falls to about 0.37 eV.", "The gap of these bands, 1.48 eV, is well under HSE06's, 2.86, but HSE06 can overstate the gaps of such compounds, so either may be the nearer.", "The magnetic cell is twice as large as the crystal's primitive cell. That folds the bands, so the next band can be the same one, brought from another wavevector."], "on_the_method": {"known_error": "We have no test on magnets or on bands as narrow as its electrons', whose masses depend strongly on the functional and the U, and whose real carriers often hop as small polarons."}}, "run_times": {"this_property": ["r²SCAN+U single point with band energies, 5 runs (14 atoms, 150 k-points, spin-polarised): from 38 s (bands at 65 k-points) to 2.0 min (bands at 320 k-points) on 16 vCPUs (Intel Xeon), summing to 6.3 min.", "BoltzTraP2, band interpolation and Boltzmann transport (14 atoms, 6 bands, 477 irreducible k-points): 5 s on 4 vCPUs (AMD EPYC).", "Together these used 1.7 vCPU-hours."]}}